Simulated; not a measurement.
{"conductor": "Mo (bcc)", "boundary": "Σ11 (554)/(-1-18)[1-10] asymmetric tilt boundary", "disorientation_deg": 50.5, "series": ["The resistance of grain boundaries in Mo (bcc): the misorientation of the (113) twin, on other planes through [1-10]", "The resistance of the Σ11 (554)/(-1-18)[1-10] asymmetric tilt boundary in cubic conductors"], "method": "Landauer transmission at zero bias between two semi-infinite perfect crystals, from plane-wave PAW DFT in our DFT code, in r²SCAN, PBEsol and LAK (the meta-GGA of Lebeda, Aschebrock and Kümmel), all on one structure. The junction's potential comes from a slab of 127 atoms, with about 15 Å or more of each crystal, k-points that span 38 Å or more, a Gaussian smearing of 0.1 eV and no search for lower electronic states. The program then solved that slab again with Fermi–Dirac occupations at 300 K, on k-points that it chose for an error of 1% in the resistance (210 inequivalent ones in r²SCAN, where the table of runs counts the first run's). Each crystal's potential comes from a bulk run of its own. The plane waves fade out smoothly around 450 eV in r²SCAN, 300 eV in PBEsol and 570 eV in LAK. The conductance per area, G, is averaged over the electrons' energies at 300 K, with the atoms at rest, and is summed over 344 inequivalent k-points in r²SCAN, which the program refined. With G₁ and G₂ the perfect crystals' ballistic conductances, the specific resistance is 1/G − (1/G₁ + 1/G₂)/2, a formula that takes the arriving electrons' directions to be randomised. 1 fΩ m² is 10⁻¹⁵ Ω m².", "structure_found_by": "The clean boundary is flat, ordered and at 0 K. 2,926 trials on interatomic potentials, ranked by the learned potential PET-MAD, proposed its forms. r²SCAN relaxed the best in a periodic bicrystal, whose boundaries are about 13 Å apart, and this is the lowest that ended soundly, or the simplest that ties with it. It was then set between two perfect crystals at r²SCAN's lattice, which were held at the offset of that bicrystal's grains, and r²SCAN relaxed the 19 Å between them again, in a slab with about 7 Å or more of each.", "tests": "On 15 ordered grain boundaries in 11 conductors, 25 Å of each crystal in the slab changed the resistance by at most 0.5%. Relaxing a region about 10 Å thicker around each of those boundaries changed its resistance by at most 2%. As a second code, SIESTA with TBtrans repeated 200 of our smaller ordered boundaries in PBEsol, on the same structures and by the same formula. Of those, 95 had a guest, and 183 were drawn at random. It gave no result on 2 more. Our DFT code's whole resistance differed from SIESTA's by a median 1.3%, and by at most 20%.", "lab_check": "This method missed its lab check. As a share of what measured polycrystals show for each boundary crossed, which is itself uncertain by up to twofold, the median resistance of clean coincidence boundaries was about 90% in Al, 20% in Cu and 20% in Ni. Against less certain measurements it was about 50% in Au and 80% in Mo. Aluminium's coherent twin resisted 9 times as much as in its one measurement, in each of two programs. Earlier studies by this method missed too, as real boundaries in bulk metals resisted more than the calculated ones.", "doubts": ["Some of these results are doubtful; see the notes after them."], "results": {"r²SCAN": {"specific_resistance_fOhm_m2": 1.09, "conductance_per_fOhm_m2": 0.5234, "perfect_crystal's_ballistic_conductance_per_fOhm_m2": {"lower grain": 1.21, "upper grain": 1.24}, "percent_of_channels_reflected": {"lower grain": 56.7, "upper grain": 57.7}, "percent_that_must_reflect_for_want_of_a_channel_at_the_same_wavevector_of_this_cell": {"lower grain": 7.0, "upper grain": 9.0}, "program's_estimate_of_the_k_sum's_error_in_the_conductance_percent": 0.9}, "PBEsol": {"specific_resistance_fOhm_m2": 1.04, "conductance_per_fOhm_m2": 0.5471, "perfect_crystal's_ballistic_conductance_per_fOhm_m2": {"lower grain": 1.25, "upper grain": 1.28}, "percent_of_channels_reflected": {"lower grain": 56.3, "upper grain": 57.1}, "percent_that_must_reflect_for_want_of_a_channel_at_the_same_wavevector_of_this_cell": {"lower grain": 7.0, "upper grain": 8.0}, "program's_estimate_of_the_k_sum's_error_in_the_conductance_percent": 0.9}, "LAK": {"specific_resistance_fOhm_m2": 1.16, "conductance_per_fOhm_m2": 0.4967, "perfect_crystal's_ballistic_conductance_per_fOhm_m2": {"lower grain": 1.16, "upper grain": 1.19}, "percent_of_channels_reflected": {"lower grain": 57.2, "upper grain": 58.4}, "percent_that_must_reflect_for_want_of_a_channel_at_the_same_wavevector_of_this_cell": {"lower grain": 7.0, "upper grain": 9.0}, "program's_estimate_of_the_k_sum's_error_in_the_conductance_percent": 0.9}}, "range_across_methods_as_percent_of_their_mean": 11.5, "resistivity_that_one_such_boundary_across_a_line_every_10_nm_would_add_uOhm_cm": {"r²SCAN": 10.9, "PBEsol": 10.4, "LAK": 11.6}, "copper_calculated_likewise": {"boundary": "Σ5 (210)[001] symmetric tilt boundary", "specific_resistance_fOhm_m2": {"r²SCAN": 0.142, "PBEsol": 0.14, "LAK": 0.146}, "this_boundary's_over_that": {"r²SCAN": 7.7, "PBEsol": 7.4, "LAK": 7.9}}, "the_boundary": {"about": "In r²SCAN, for the clean boundary in the periodic bicrystal. A bond joins atoms within 3.8 Å. An atom is disturbed if its neighbours lie, as a root mean square, over a tenth of the shortest bond from their places in either grain.", "lattice_constants_A": [3.151, 3.151, 3.151], "energy_J_m2": 2.152, "excess_volume_A3_per_A2": 0.28, "repeat's_area_A2": 40.3, "the_boundary's_plane_is": "no mirror or glide plane", "disturbed_atoms_per_nm2": 32.2, "net_bonds_missing_per_nm2": 12.4, "shortest_distances_A": {"bicrystal": {"Mo–Mo": 2.4}, "bulk": {"Mo–Mo": 2.73}}}, "its_electrons": {"method": "r²SCAN", "percent_reflected_at_0.15_eV_below_the_Fermi_level_at_it_and_0.15_eV_above": [57, 57, 57], "least_and_most_Bader_charge_e": {"between_the_crystals": {"Mo": [-0.17, 0.16]}, "in_the_lower_crystal": {"Mo": 0.01}}}, "structure": {"repeat_in_the_plane_A": [[4.4559, 0.0, 0.0], [-2.2279, 9.0499, 0.0]], "lower_crystal": {"fills_the_heights_below_A": 3.814, "vectors_A": [[-4.4559, 0.0, 0.0], [-2.2279, -9.0499, 0.0], [2.2279, 3.8394, 0.3878]], "atoms_A": [["Mo", 2.228, 2.605, 6.723]]}, "atoms_between_A": [["Mo", 2.228, 2.878, 4.01], ["Mo", 0.0, 6.719, 4.398], ["Mo", 0.0, 1.509, 4.788], ["Mo", 2.228, 5.348, 5.168], ["Mo", 2.228, 0.139, 5.553], ["Mo", 0.0, 3.98, 5.944], ["Mo", 2.228, 7.812, 6.326], ["Mo", 2.228, 2.612, 6.723], ["Mo", 0.0, 6.45, 7.11], ["Mo", 0.0, 1.231, 7.49], ["Mo", 2.228, 5.069, 7.9], ["Mo", 0.0, 8.919, 8.271], ["Mo", 0.0, 3.709, 8.658], ["Mo", 2.228, 7.537, 9.039], ["Mo", 2.228, 2.332, 9.45], ["Mo", 0.0, 6.175, 9.795], ["Mo", 0.0, 0.963, 10.17], ["Mo", 2.228, 4.797, 10.674], ["Mo", 0.0, 8.654, 10.986], ["Mo", 0.0, 3.39, 11.239], ["Mo", 2.228, 7.279, 11.702], ["Mo", 2.228, 2.044, 12.41], ["Mo", 0.0, 6.022, 12.524], ["Mo", 0.0, 0.594, 12.739], ["Mo", 0.0, 3.732, 13.725], ["Mo", 2.228, 5.939, 14.021], ["Mo", 0.0, 8.376, 14.106], ["Mo", 0.0, 1.508, 14.961], ["Mo", 2.228, 3.575, 15.188], ["Mo", 0.0, 5.826, 15.539], ["Mo", 2.228, 8.014, 15.765], ["Mo", 2.228, 1.144, 16.341], ["Mo", 0.0, 3.384, 16.78], ["Mo", 2.228, 5.569, 17.086], ["Mo", 0.0, 7.747, 17.393], ["Mo", 0.0, 0.862, 17.895], ["Mo", 2.228, 3.093, 18.267], ["Mo", 0.0, 5.294, 18.638], ["Mo", 2.228, 7.484, 18.975], ["Mo", 2.228, 0.61, 19.407], ["Mo", 0.0, 2.809, 19.825], ["Mo", 2.228, 5.01, 20.188], ["Mo", 0.0, 7.203, 20.551], ["Mo", 0.0, 0.338, 20.978], ["Mo", 2.228, 2.537, 21.352], ["Mo", 0.0, 4.732, 21.743], ["Mo", 2.228, 6.927, 22.117], ["Mo", 2.228, 0.07, 22.515], ["Mo", 0.0, 2.265, 22.907]], "upper_crystal": {"fills_the_heights_above_A": 23.095, "vectors_A": [[4.4559, 0.0, 0.0], [2.2279, 9.0499, 0.0], [2.2279, 2.1939, 0.3878]], "atoms_A": [["Mo", 0.0, 2.814, 19.799]]}}, "notes_on_the_results": {"doubts": ["In the transmission's longer slab r²SCAN leaves a force of 0.11 eV/Å on a relaxed atom."]}, "run_times": ["r²SCAN relaxation between two leads, in our DFT code (85 atoms): 15 s on one H200.", "r²SCAN transmission in our DFT code (127 atoms): 416 s on one H200.", "PBEsol transmission in our DFT code (127 atoms): 298 s on one H200.", "LAK transmission in our DFT code (127 atoms): 632 s on one H200."]}